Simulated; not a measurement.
{"formula": "K2MgZn2Se4", "space_group": "C2/m", "property": "spin–orbit splittings at the band edges", "method": {"name": "r²SCAN with spin–orbit coupling", "program": "dft", "known_error": "In our tests on 11 semiconductors with no atom heavier than tellurium, r²SCAN's split-off energies were typically 5% under the measured ones (in Carrier and Wei, arXiv:cond-mat/0403409), while its gaps are usually too narrow, and its spin splittings have had only one test against measurement (Sakano et al., arXiv:1205.3005)."}, "notes": ["The bands, and so the gap, were made self-consistent with spin–orbit coupling, with no atom moved.", "The crystal has an inversion, which with time reversal keeps every level twofold, so no band's spins are split.", "The remaining notes are on the crystal's structure and ground state.", "The gap in r²SCAN+rVV10 is typically 20 to 30% too narrow, by our tests."], "values": {"r²SCAN_gap_without_the_coupling_eV": 2.55, "r²SCAN_gap_with_the_coupling_eV": 2.53, "valence_top_at": "Γ", "conduction_bottom_at": "Γ", "valence_spin_splitting_meV": 0, "valence_spin_splitting_coefficient_α_eV_Å": 0, "conduction_spin_splitting_meV": 0, "conduction_spin_splitting_coefficient_α_eV_Å": 0}, "structure": {"cell": {"a": 15.407, "b": 3.964, "c": 7.649, "beta": 108.75}, "sites": [["K", "4i", 0.1236, 0, 0.5439], ["Mg", "2a", 0, 0, 0], ["Zn", "4i", 0.3283, 0, 0.019], ["Se", "4i", 0.2082, 0, 0.1869], ["Se", "4i", 0.4816, 0, 0.2268]], "relaxed_in": "r²SCAN+rVV10", "starting_structure": "a calculated one from the Alexandria database"}, "ground_state": {"method": "r²SCAN+rVV10", "program": "dft", "energy_above_hull_meV_per_atom": 0, "magnetic_order": "none"}, "notes_on_the_results": {"notes": ["Without the coupling, neither edge is a threefold level that lies clear of the other bands, so no split-off energy is given."]}, "run_times": {"this_property": ["r²SCAN single point, 2 runs (9 atoms): 8 s (48 k-points) and 22 s (200 k-points) on 4 vCPUs (Intel Xeon).", "r²SCAN single point with band energies (9 atoms, 48 k-points, bands at 109 k-points): 6 s on 16 vCPUs (AMD EPYC).", "r²SCAN single point with band energies (9 atoms, 48 k-points, bands at 27 k-points): 6 s on 4 vCPUs (AMD EPYC).", "r²SCAN+SOC single point with band energies (9 atoms, 48 k-points, with a search for the band edges over many further k-points): 8 s on 16 vCPUs (AMD EPYC).", "Together these used 6.1 vCPU-minutes."]}}